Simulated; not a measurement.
{"formula": "YAg2CuF8", "space_group": "P-1", "property": "magnetic ground state among collinear orders", "method": {"name": "r²SCAN", "program": "dft", "known_error": "On oxides and halides that come out as metals without a U in our tests, it told rightly whether a magnet has a net moment or is an antiferromagnet in 25 of 44, and gave moments to 32 of 38 that have no magnetic order. Its competing phases and elements may have used one too. Put on one zero, their energies agreed within 0.13 meV per atom in nine of ten, but about one magnetic run in fifty ended in another state."}, "notes": ["The moments are spins alone, and a site's is that within a sphere whose radius is about 0.4 of its atom's shortest bond.", "A label such as F1 counts that element's sites, in the structure's order.", "The polarisation is averaged over about 0.1 eV.", "Without a U, r²SCAN can turn an insulating oxide or halide with moments into a metal.", "r²SCAN can give a metal moments that are too large, or that the real one lacks, and can choose the wrong order."], "caution": "Some of these results are doubtful; see the notes after them.", "structure": {"cell": {"a": 3.895, "b": 5.316, "c": 7.86, "alpha": 87.85, "beta": 89.47, "gamma": 87.26}, "sites": [["Ag", "2i", 0.4775, 0.4789, 0.2683], ["Y", "1a", 0, 0, 0], ["Cu", "1b", 0, 0, 0.5], ["F", "2i", 0.02, 0.1332, 0.277], ["F", "2i", 0.0216, 0.3374, 0.8281], ["F", "2i", 0.3764, 0.761, 0.4673], ["F", "2i", 0.4995, 0.7859, 0.9454]], "relaxed_in": "r²SCAN", "starting_structure": "a calculated one from the Alexandria database"}, "values": {"magnetic_order": "ferrimagnetic", "kind_of_order_is_decided_in_this_method": true, "net_moment_μB_per_formula_unit": 0.0, "site_moments_μB": {"Ag": -0.31, "Cu": 0.71, "F1": 0.05, "F2": -0.04, "F4": -0.04}, "spin_polarisation_at_fermi_level_percent": 100, "whole_band_gap_of_the_insulating_spin_eV": 1.86, "list_of_orders": [{"order": "the ground state's order (spins opposed in all of the Ag–Cu pairs at 3.63 Å, all at 3.65 Å, none of the Ag–Ag pairs at 3.66 Å, all of the Ag–Cu pairs at 3.78 Å and none of the Ag–Ag pairs at 4.22 Å)", "energy_meV_per_magnetic_atom": 0}, {"order": "spins opposed in all of the Ag–Cu pairs at 3.63 Å, none at 3.65 Å, none of the Ag–Ag pairs at 3.66 Å, all of the Ag–Cu pairs at 3.78 Å and all of the Ag–Ag pairs at 4.22 Å", "energy_meV_per_magnetic_atom": 7.2}, {"order": "spins opposed in all of the Ag–Cu pairs at 3.63 Å, all at 3.65 Å, none of the Ag–Ag pairs at 3.66 Å, all of the Ag–Cu pairs at 3.78 Å and all of the Ag–Ag pairs at 4.22 Å", "energy_meV_per_magnetic_atom": 8.1}]}, "ground_state": {"method": "r²SCAN", "program": "dft", "energy_above_hull_meV_per_atom": 68}, "notes_on_the_results": {"notes": ["By their coarse meshes of k-points, the list's energies can be several meV off.", "This is the lowest state found from 17 collinear starts. The list's distances and energies, per Cu, are from rougher runs with fewer k-points, on the structure relaxed from parallel spins. Some spins of a parallel start turned over by themselves, so there is no relaxed parallel state to compare with. The list leaves out further states, from +17.7 up.", "The ground state's Fermi level lies about 0.2 eV below a gap of about 1.1 eV, with 1 hole between them for every 12 atoms. It is a half-metal, with its gap in the spin of the negative moments."]}}